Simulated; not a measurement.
{"formula": "Si3N4", "space_group": "P31c", "property": "point defect", "of": {"defect": "Sr on Si's site", "site": ["Si", "6c", 0.082, 0.5125, 0]}, "method": {"name": "DD-RSH-CAM supercell at one k-point, with the atoms relaxed from where r²SCAN left them after a search in PBEsol, and corrected for its size, with r²SCAN's changes of energy in a larger supercell of 168 atoms", "program": "VASP 6.6.1, with our DFT code for the band gap and the permittivities, and pydefect 0.10.1 for the correction", "known_error": "This sort of defect wasn't checked systematically, but donors' levels deeper than 0.1 eV were 0.4 eV from measured ones on average, and anion vacancies' 0.2 eV; those tests had no larger supercell and no relaxation in the hybrid. This method failed a later check on impurities of many sorts, though it would have passed without the cases in Ge. It missed 6 of 24 measured levels, and we allowed at most a fifth. With each missed one put at a band edge, it was off by 19% of the gap on average, and a guess of mid-gap by 28%. That leaves out 82 more, which it hadn't settled or hadn't been run for. Of the 17 in hosts other than Ge it missed 3, and was off by 14%, against that guess's 25%."}, "notes": ["VASP then relaxed the perfect cell and eight of the defect's structures in DD-RSH-CAM, on the same lattice. The perfect cell's atoms moved by up to 0.02 Å, which gained 0.03 eV, and the defect's structures were given the same moves beforehand. The valence-band top is the perfect cell's highest level, moved by r²SCAN's step from its k-point to the true top. The gap of 7.29 eV is DD-RSH-CAM's by our DFT code on r²SCAN's structure, plus the 0.02 eV by which relaxing widened it at the cell's k-point. DD-RSH-CAM's share of exact exchange falls from 100% at short range to 25% at long range, which is the inverse of the crystal's electronic permittivity, and is half way between at 0.3 Å.", "The remaining notes are on the crystal's structure and ground state.", "The gap in r²SCAN is typically 20 to 30% too narrow, by our tests."], "caution": "Some of these results are doubtful; see the notes after them.", "structure": {"cell": {"a": 7.752, "c": 5.62}, "sites": [["Si", "6c", 0.082, 0.5125, 0], ["Si", "6c", 0.0863, 0.8329, 0.2921], ["N", "2a", 0, 0, 0.2927], ["N", "2b", "1/3", "2/3", 0.9444], ["N", "6c", 0.0034, 0.6852, 0.0386], ["N", "6c", 0.0455, 0.3902, 0.2727]], "relaxed_in": "r²SCAN", "starting_structure": "a calculated one from the Materials Project"}, "values": {"host_band_gap_eV": 7.29, "stable_charges": null, "transition_levels": [{"charges": "+4/+3", "above_valence_band_eV": 0.69, "below_conduction_band_eV": 6.6}, {"charges": "+3/+1", "above_valence_band_eV": null, "below_conduction_band_eV": null}, {"charges": "+1/0", "above_valence_band_eV": 1.35, "below_conduction_band_eV": 5.95}, {"charges": "0/-1", "above_valence_band_eV": 3.4, "below_conduction_band_eV": 3.9}, {"charges": "-1/-2", "above_valence_band_eV": 3.68, "below_conduction_band_eV": 3.62}], "capture_of_a_carrier": {"charge_before": -1, "captures": "electron", "zero_phonon_line_eV": 3.62, "relaxation_energy_eV": 1.02, "mean_phonon_energy_meV": 91, "huang_rhys_factor": 11.2, "classical_barrier_to_nonradiative_capture_eV": 1.67, "emission_peak_if_radiative_eV": 2.6, "emission_width_at_300_K_eV": 0.74}}, "ground_state": {"method": "r²SCAN", "program": "our DFT code", "energy_above_hull_meV_per_atom": 0, "magnetic_order": "none"}, "notes_on_the_results": {"notes": ["Charges from +4 to −2 were calculated, in a supercell of 84 atoms whose images lie 9.6 Å apart. There, at one mean-value k-point, away from Γ, VASP relaxed 109 defect structures with PBEsol, and then, with r²SCAN, the best at each charge that the defect held. A relaxation stops, often at its first step in the second functional, once it is predicted to gain under 4 meV more in the first or 8 meV in the second, and that gain is counted. One that runs out of steps may have up to 50 meV left. The size correction (after Kumagai and Oba) uses a static permittivity of 7.6 to 7.8 by axis. Each of two sites of Si had its own search through the charges. The numbers here are for the site Si1, on which the defect costs least in PBEsol at a charge of −2.", "The study in r²SCAN has these doubts. The closed shell at a charge of +2 came out unstable beside a stable open one, from whose structure it wasn't started. So a lower form or spin of it may have been missed, and its energy and levels aren't settled. That charge may be the lowest in mid-gap, so the energy there isn't settled. There is only a bound on the energy at a charge of +1, so the levels on either side aren't settled, and nor is the energy in mid-gap. By this method a hole also traps itself in the perfect crystal, by perhaps 0.29 eV, so no more than the rest of its depth binds it to the defect. The hybrid started only from its structures, so a level beside a charge of +2 isn't settled here either.", "With r²SCAN, VASP also relaxed the states that are stable or nearly so in a larger supercell, of 168 atoms whose images lie 13.4 Å apart, and corrected them likewise. That changed their energies by +0.42 eV at +3, +0.10 eV at +2, +0.01 eV at 0, −0.04 eV at −1 and −0.12 eV at −2. DD-RSH-CAM wasn't run in that cell, and its energies at those charges are given the same changes.", "As the Fermi level rises through the gap, the defect's charge seems to go from +4 to +3, then +1, then 0, then −1, then −2. (+4/+3) lies 0.69 eV above the valence-band top and 6.60 eV below the conduction-band bottom. (+3/+1) isn't settled, and came out 1.13 eV above the valence-band top and 6.16 eV below the conduction-band bottom. It takes more than one electron at once (negative U), and there the charge +2 lies 1.28 eV higher. (+1/0) lies 1.35 eV above the valence-band top and 5.95 eV below the conduction-band bottom. (0/−1) lies 3.40 eV above the valence-band top and 3.90 eV below the conduction-band bottom. (−1/−2) lies 3.68 eV above the valence-band top and 3.62 eV below the conduction-band bottom.", "Counting from the valence-band top, the study from r²SCAN's energies, in HSE06's gap of 6.1 eV, has (+3/−1) unsettled at 0.94 eV; (−1/−2) at 3.18 eV. That puts (−1/−2) 2.96 eV below HSE06's conduction-band bottom. That study's energy at a charge of −1 isn't plain r²SCAN's, whose self-interaction tends to spread a carrier. The trapped hole's energy is taken from its orbital, as calculated in the same structure without that carrier. Not all of that study's levels are settled.", "At a charge of −2, it has 6 N at 2.38 to 2.77 Å, where Si had 4 N at 1.74 Å (of which 1 N is now 4.07 Å away), and lies 2.2 Å off the site. At a charge of −1, with one unpaired electron and 78% of the atoms' spin on one N, it has 6 N at 2.40 to 2.74 Å, where Si had 4 N at 1.74 Å (of which 1 N is now 4.16 Å away), and lies 2.2 Å off the site. At a charge of 0, it has 6 N at 2.39 to 2.70 Å, where Si had 4 N at 1.74 Å (of which 1 N is now 4.78 Å away), and lies 2.2 Å off the site, and one N atom has moved 1.0 Å away from the defect's site, and two N have formed a bond of 1.49 Å. At a charge of +1, with one unpaired electron and 74% of the atoms' spin on one N, it has 7 N at 2.45 to 2.96 Å and 1 Si at 2.96 Å, where Si had 4 N at 1.74 Å and 1 Si at 3.02 Å (of which 1 N is now 4.88 Å away), and lies 2.3 Å off the site, and one N atom has moved 1.0 Å away from the defect's site, and two N have formed a bond of 1.49 Å. At a charge of +3, with one unpaired electron and 75% of the atoms' spin on one N, it has 7 N at 2.47 to 2.88 Å, where Si had 4 N at 1.74 Å (of which 1 N is now 3.80 Å away), and lies 2.1 Å off the site, and one N atom has moved 1.9 Å off its site, and two N have formed a bond of 1.35 Å.", "The defect's own relaxation in DD-RSH-CAM gained 0.08 eV at +4, 0.04 eV at +3, 0.08 eV at +2, 0.06 eV at +1, 2.65 eV at 0, 0.03 eV at −1 and 0.03 eV at −2. With self-interaction taken out, the study in r²SCAN traps a hole 3.18 eV from the valence-band top, at a charge of −1. Methods can differ by half an eV or more on such a carrier, even on one structure.", "At a charge of −1 the defect can capture an electron from the conduction-band bottom, which frees 3.62 eV. The atoms then move, by 1.3 amu^½ Å in mass-weighted distance, and give 1.02 eV to phonons, so the emission peaks at 2.60 eV. Of that relaxation, 0.19 eV is the correction for the cell's size, mostly for the ions' polarisation beyond it. The motion and its forces are only those within the cell. By the forces that set off that motion, the phonons' mean energy is 91 meV, and so the Huang–Rhys factor is 11. That makes the band 0.72 eV wide at half its height in the cold, and 0.74 eV at 300 K. The two states' parabolas cross 1.7 eV up, which is the classical barrier to capture without light. Any error in DD-RSH-CAM's gap passes into these energies. Stiff modes rule the phonons' mean energy, so the Huang–Rhys factor is a lower bound. This hybrid's light wasn't checked against measurement.", "The levels on the other site are only for information, and are from r²SCAN's energies in the first supercell, counted from HSE06's valence-band top. On Si2 it costs 1.02 eV more in mid-gap, and has (+4/+1) at 0.56 eV; (+1/0) at 1.02 eV; (0/−1) at 1.85 eV; (−1/−2) at 2.60 eV.", "At a charge of −2, −1, 0, +1 and +3 it has moved so far that it is really an interstitial beside a vacancy. This Sr has no valence electron left to give once the defect's charge is −2, so at 0 the further holes are on the host's atoms. Only the nearest neighbours are listed, so longer bonds may be left out. An element's sites are numbered in the order in which the structure lists them.", "The larger supercell raises the level (+4/+3) by 0.42 eV, or 6% of the gap. That move may be false, since the charge +4 wasn't run there and got no change.", "Another form of this crystal is 3 meV per atom lower, so this one may be unstable to a distortion that this supercell can't hold.", "This defect has no settled list of stable charges in r²SCAN, HSE06 or DD-RSH-CAM, so the functionals aren't compared on those, or on whether it has donor or acceptor levels. Of the levels that can be compared, (+1/0) differs most: HSE06 and DD-RSH-CAM put it 9% and 19% of the way up their gaps, and differ by 10% of the gap. Levels that aren't settled in r²SCAN, HSE06 or DD-RSH-CAM are left out of this comparison, and the functionals may differ more on those. These results aren't independent: each hybrid starts from r²SCAN's structures and spins and tries no other charge, and r²SCAN takes HSE06's band edges.", "Across a series of dopants on Si's site in this crystal, r²SCAN, HSE06 and DD-RSH-CAM mostly agree on the trend of the levels that all three give as values. Among 11 dopants, 38 pairs of those levels have the same charges and lie at least 5% of the gap apart in some functional, and all three put 37 of these pairs in the same order. That leaves out any level that one of them doesn't settle, on which they may agree less. On whether a dopant can turn positive, negative, both or neither anywhere in the gap, they agree for 6 of the 7 whose stable charges all three give."]}, "run_times": {"this_property": ["Our DFT code, r²SCAN DFPT permittivity and Born charges with their ground state (28 atoms, 36 k-points, further k-points of its own for the field's response): 18 s on 16 vCPUs (AMD EPYC).", "Our DFT code, RPA@r²SCAN dielectric matrix at one q-point with its ground state (28 atoms, 2 k-points, 1,220 empty bands, 150 eV screening cutoff): 26 s on 16 vCPUs (AMD EPYC).", "Our DFT code, DD-RSH-CAM single point (28 atoms, 24 k-points): 44 s on 16 vCPUs (AMD EPYC).", "Our DFT code, DD-RSH-CAM's screened stand-in single point with band energies (28 atoms, 24 k-points, bands at 1 k-point): 56 s on 16 vCPUs (AMD EPYC).", "Our DFT code, r²SCAN single point (28 atoms, 36 k-points): 8 s on 4 vCPUs (AMD EPYC).", "Our DFT code, HSE06 single point with band energies (28 atoms, 24 k-points, bands at 1 k-point): 51 s on 16 vCPUs (AMD EPYC).", "Our DFT code, r²SCAN single point with band energies (28 atoms, 80 k-points, bands at 4 k-points): 10 s on 4 vCPUs (AMD EPYC).", "Our DFT code, r²SCAN DFPT Γ-point phonons, permittivity and Born charges with their ground state (28 atoms, 36 k-points, further k-points of its own for the field's response): 52 s on 16 vCPUs (AMD EPYC).", "pydefect, finite-size charge corrections, 116 runs: 2 to 4 s each on 4 vCPUs (AMD EPYC), summing to 4.7 min.", "Its runs, timed or not, include those on the perfect crystal, and the semilocal search for the defect's structures."]}}